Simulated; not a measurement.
{"formula": "MgSnN2", "space_group": "Pna2_1", "property": "point defect", "of": {"defect": "Sn on Mg's site"}, "method": {"name": "HSE06 supercell at one k-point, with the atoms held where r²SCAN left them after a search in PBEsol, and corrected for its size", "program": "VASP 6.6.1, with our DFT code for the band gap and the permittivities, and pydefect 0.10.1 for the correction", "known_error": "This sort of defect wasn't checked systematically, but donors' levels deeper than 0.1 eV were 0.3 eV from measured ones on average, and anion vacancies' 0.5 eV."}, "notes": ["Charges from +2 to 0 were calculated, in a supercell of 64 atoms whose images lie 10.6 Å apart. There, at one mean-value k-point, away from Γ, VASP relaxed ten defect structures with PBEsol, and then, with r²SCAN, the best at each charge that the defect held. A relaxation stops, often at its first step in the second functional, once it is predicted to gain under 4 meV more in the first or 8 meV in the second, and that gain is counted. One that runs out of steps may have up to 50 meV left. The size correction (after Kumagai and Oba) uses a static permittivity of 8.8 to 10.4 by axis.", "Only the nearest neighbours are listed, so longer bonds may be left out.", "A shallow level's depth isn't the hybrid's own, since the model takes its mass and permittivity from the study in r²SCAN.", "The remaining notes are on the crystal's structure and ground state.", "The gap in r²SCAN is typically 20 to 30% too narrow, by our tests."], "caution": "Some of these results are doubtful; see the notes after them.", "values": {"host_band_gap_eV": 2.27, "stable_charges": [2, 1, 0], "further_charges_may_be_stable": true, "transition_levels": [{"charges": "+2/+1", "above_valence_band_eV": 2.15, "below_conduction_band_eV": 0.12, "kind": "shallow donor"}, {"charges": "+1/0", "above_valence_band_eV": 2.24, "below_conduction_band_eV": 0.03, "kind": "shallow donor"}]}, "structure": {"cell": {"a": 5.913, "b": 6.878, "c": 5.477}, "sites": [["Mg", "4a", 0.0831, 0.1246, 0], ["Sn", "4a", 0.0834, 0.6257, 0.0029], ["N", "4a", 0.0788, 0.6221, 0.382], ["N", "4a", 0.0852, 0.1276, 0.3843]], "relaxed_in": "r²SCAN", "starting_structure": "a calculated one from the Materials Project"}, "ground_state": {"method": "r²SCAN", "program": "our DFT code", "energy_above_hull_meV_per_atom": 0, "magnetic_order": "none"}, "notes_on_the_results": {"notes": ["VASP then ran HSE06 on two of the defect's structures and on the perfect cell, with the atoms held. Those are the states that were stable in r²SCAN or might become so, and the hybrid hasn't tested any other charge. The valence-band top is the perfect cell's highest level, moved by r²SCAN's step from its k-point to the true top, and the gap of 2.3 eV is HSE06's by our DFT code. These values leave out spin–orbit coupling, which hardly changes the ground state's gap.", "As the Fermi level rises through the gap, the defect's charge goes from +2 to +1, then 0. (+2/+1) is shallow: no deeper state of its electron was found, and a hydrogen-like model with a calculated band mass of 0.19 free-electron masses binds it by roughly 0.12 eV. (+1/0) is shallow: no deeper state of its electron was found, and a hydrogen-like model with a calculated band mass of 0.19 free-electron masses binds it by roughly 0.029 eV. No negative state was found to be stable in the gap.", "Counting from the valence-band top, the study from r²SCAN's energies, in the same gap, has (+2/+1) shallow, about 0.12 eV from the conduction-band bottom by a hydrogen-like model; (+1/0) shallow, about 0.029 eV from the conduction-band bottom by a hydrogen-like model.", "At a charge of +2, it has 4 N at 2.09 Å, where Mg had 4 N at 2.10 Å.", "No run was made at a negative charge, since the search stops where PBEsol shows no level of the defect's own for more electrons, so such a state isn't ruled out."]}, "run_times": {"this_property": ["Our DFT code, r²SCAN single point (16 atoms, 48 k-points): 25 s on 4 vCPUs (AMD EPYC 7R43).", "Our DFT code, HSE06 single point (16 atoms, 54 k-points): 64 s on 16 vCPUs (Intel Xeon).", "Our DFT code, r²SCAN single point with band energies (16 atoms, 108 k-points, bands at 4 k-points): 27 s on 4 vCPUs (Intel Xeon Platinum 8488C).", "Our DFT code, r²SCAN DFPT Γ-point phonons, permittivity and Born charges with their ground state (16 atoms, 72 k-points, 294-point k-mesh for the density and further k-points of its own for the field's response): 64 s on 16 vCPUs (AMD EPYC).", "pydefect, finite-size charge corrections, 8 runs: 2 to 3 s each on 4 vCPUs, summing to 17 s.", "Its runs, timed or not, include those on the perfect crystal, and the semilocal search for the defect's structures."]}}